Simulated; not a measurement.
{"formula": "Cr2Pd6Pt", "space_group": "Fmmm", "property": "orbital make-up of the electronic states", "method": {"name": "r²SCAN, with Löwdin's projections of the states", "program": "our DFT code", "known_error": "In our tests on 61 crystals, our DFT code and VASP agreed within 0.05 eV on a centre and 1 point on a share nine times in ten, but another choice of orbitals often changes a share by 10 to 60% of itself, and typically moves a centre by 0.1 eV, or by 0.3 for an early metal's d and 0.7 for a metal's p."}, "notes": ["Our DFT code projects the states on free atoms' orbitals, made orthogonal by Löwdin's method, and our own script averages over energy, so counts and shares are approximate.", "A shell's centre is the mean energy of the middle 80% of its filled states, over all its element's atoms, and its marks are the means around their 10% and 90% points. Its count includes its share of the bonds, so a formally empty shell has one too.", "Energies are from the Fermi level, and states are counted down to −12 eV, or −17 for Cr 3d. A shell may have gaps between its marks, so its centre is a mean and needn't be a level. Weight in a distant band can pull a mark far out, and the centre too.", "Densities of states are of both spins, and are converged to about 5%, except beside narrow peaks and in dips. Those at the Fermi level are averaged over about 0.1 eV, so beside a steep edge they take in its tail.", "The rest of the states lies in shells that aren't named, such as most elements' outer s, or in no orbital, as between the atoms. Most metals' empty p shells aren't projected on, so their neighbours' counts and shares take in part of that weight.", "These states are calculated without spin–orbit coupling, which would split Pt 5d.", "The remaining notes are on the crystal's structure and ground state.", "r²SCAN puts the magnetic metals Cr, Fe and Co too low in energy beside many of their compounds, so one that has been made can seem unstable, most of all where that element is among its competing phases.", "r²SCAN can give a metal moments that are too large, or that the real one lacks, and can choose the wrong order."], "values": {"filled_shells": {"Cr 3d": {"electrons_per_atom": 4.8, "centre_eV": -1.9, "lower_mark_eV": -4.5, "upper_mark_eV": -0.3}, "Pd 4d": {"electrons_per_atom": 9.3, "centre_eV": -2.86, "lower_mark_eV": -4.9, "upper_mark_eV": -0.9}, "Pt 5d": {"electrons_per_atom": 9.0, "centre_eV": -3.28, "lower_mark_eV": -5.2, "upper_mark_eV": -0.7}}, "states_at_the_fermi_level_per_eV_per_atom": 1.06, "mean_states_per_eV_per_atom_in_ranges_from_the_fermi_level": {"−1.5 to 0 eV": 1.42, "−0.3 to 0 eV": 1.07, "0 to 0.3 eV": 0.96, "0 to 1.5 eV": 0.47}, "shares_at_the_fermi_level_percent": {"Pd 4d": 51, "Cr 3d": 29, "Pt 5d": 10, "the rest": 9}, "states_at_the_fermi_level_per_eV_per_atom_of_its_element": {"Cr 3d": 1.39, "Pd 4d": 0.82, "Pt 5d": 0.97}}, "structure": {"cell": {"a": 3.937, "b": 11.397, "c": 11.818}, "sites": [["Cr", "8i", 0, 0, 0.3366], ["Pd", "8h", 0, 0.3346, 0], ["Pd", "16m", 0, 0.1612, 0.1692], ["Pt", "4a", 0, 0, 0]], "relaxed_in": "r²SCAN", "starting_structure": "a calculated one from the Alexandria database"}, "ground_state": {"method": "r²SCAN", "program": "our DFT code", "energy_above_hull_meV_per_atom": 18, "magnetic_order": "antiferromagnetic"}, "notes_on_the_results": {"notes": ["Within 1.5 eV of the Fermi level the density of states, per eV and atom and averaged over about 0.1 eV, is highest (1.81) at the lower end of that range. Within 1.5 eV of the Fermi level it is lowest (0.26) at the upper end of that range."]}, "run_times": {"this_property": ["Our DFT code, r²SCAN single point with density of states (9 atoms, 10×10×10 k-mesh, 19×19×19 k-mesh for the density of states, spin-polarised): 4.7 min on 16 vCPUs (AMD EPYC)."]}}